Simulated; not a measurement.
{"formula": "La2Be2SiO7", "space_group": "P-42_1m", "property": "band gap", "method": {"name": "HSE06, without phonons or spin–orbit coupling, but for the values that name the coupling", "program": "dft"}, "values": {"band_gap_eV": 6.57, "gap_type": "direct", "valence_top_at": "Γ", "conduction_bottom_at": "Γ", "least_direct_gap_eV": 6.57, "band_gap_with_spin_orbit_eV": 6.56}, "structure": {"cell": {"a": 7.569, "c": 4.941}, "sites": [["La", "4e", 0.162, 0.662, 0.4965], ["Be", "4e", 0.3658, 0.8658, 0.0333], ["Si", "2a", 0, 0, 0], ["O", "2c", 0, 0.5, 0.8367], ["O", "4e", 0.359, 0.859, 0.7137], ["O", "8f", 0.0754, 0.1645, 0.8164]], "relaxed_in": "r²SCAN", "starting_structure": "a guess, made by putting other elements into another crystal's structure, and relaxing or resizing it with learned potentials"}, "ground_state": {"method": "r²SCAN", "program": "dft", "energy_above_hull_meV_per_atom": 0, "band_gap_eV": 5.33, "magnetic_order": "none"}, "notes_on_the_results": {"notes": ["The gap with spin–orbit coupling is HSE06's, less the 0.01 eV that the coupling takes from the gap in r²SCAN on this structure."], "on_the_method": {"known_error": "In our tests on 19 crystals other than halides to which it gave over 6 eV, HSE06 missed the measured gap, mostly an edge of absorption, by 0.65 eV on average, and was usually too narrow."}}, "run_times": {"this_property": ["HSE06 single point with band energies (24 atoms, 16 k-points, bands at 2 k-points): 22 s on 16 vCPUs (Intel Xeon).", "r²SCAN+SOC single point with band energies (24 atoms, 45 k-points, with a search for the band edges over many further k-points): 56 s on 16 vCPUs (Intel Xeon).", "Together these used 21 vCPU-minutes.", "Of these, the runs added for a study of the band edges with spin–orbit coupling (methods run: r²SCAN+SOC) used 15 vCPU-minutes.", "A calculation may also rest on runs that weren't added for it."]}}